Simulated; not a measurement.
{"formula": "VS2", "space_group": "R3m", "property": "band gap", "method": {"name": "HSE06, without phonons or spin–orbit coupling", "program": "dft", "known_error": "In our tests on 44 magnetic insulators of 3d metals, HSE06 missed the measured gap, mostly an edge of absorption, by 0.7 eV on average, and was usually too wide."}, "notes": ["Whether the gap is direct is judged in the zone of the magnetic cell, which is twice as large as the crystal's primitive cell and folds its bands.", "HSE06 can open a false gap in a magnetic chalcogenide, pnictide or intermetallic compound of V, Cr, Fe, Co or Ni that is really a metal, or make a real gap far too wide: in one of our tests three times the measured one.", "The remaining notes are on the crystal's structure and ground state.", "r²SCAN+rVV10 can choose the wrong magnetic order, or give one to a crystal that really has none."], "caution": "The crystal's structure or ground state is in some doubt; see the notes after the results.", "values": {"band_gap_eV": 0.68, "gap_type": "indirect", "least_direct_gap_eV": 0.93}, "structure": {"cell": {"a": 3.175, "c": 18.193}, "sites": [["V", "3a", 0, 0, 0], ["S", "3a", 0, 0, 0.2521], ["S", "3a", 0, 0, 0.4148]], "relaxed_in": "r²SCAN+rVV10", "starting_structure": "a calculated one from the Alexandria database"}, "ground_state": {"method": "r²SCAN+rVV10", "program": "dft", "energy_above_hull_meV_per_atom": 13, "band_gap_eV": 0.1, "magnetic_order": "antiferromagnetic", "kind_of_order_is_decided_in_this_method": false}, "notes_on_the_results": {"notes": ["The remaining notes are on the crystal's structure and ground state.", "The magnetic order is undecided, since the lowest states are too close to rank with confidence.", "Calculated moments can open a gap as narrow as this crystal's in one that is really a metal, as r²SCAN's do in TaSe₂, though a real gap may also be wider."]}, "run_times": {"this_property": ["HSE06 single point with band energies, 3 runs (6 atoms, 100 k-points, spin-polarised): from 22 s (bands at 4 k-points) to 27 s (bands at 9 k-points) on 16 vCPUs (AMD EPYC), summing to 72 s.", "PBEsol+U single point, 4 runs (6 atoms, 25 k-points, spin-polarised): 5 to 8 s each on 4 vCPUs (AMD EPYC), summing to 24 s.", "PBEsol+U search for the lowest filling of the orbitals (6 atoms, 25 k-points, spin-polarised, light settings): 5 s on 4 vCPUs (AMD EPYC).", "HSE06 single point with band energies (6 atoms, 100 k-points, bands at 4 k-points, spin-polarised): 94 s on 16 vCPUs (AMD EPYC).", "Together these used 46 vCPU-minutes."]}}